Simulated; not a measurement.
{"formula": "C8H4N2", "space_group": "P2_1/c", "property": "effective masses", "method": {"name": "r²SCAN+rVV10 without spin–orbit coupling or phonons, as the bare bands' conductivity masses, averaged over each edge's carriers at 300 K", "program": "The DFT code and BoltzTraP2 26.3.1", "known_error": "We have no test on crystals of molecules or on bands as narrow as its electrons', whose masses depend strongly on the functional, and whose real carriers often hop as small polarons."}, "notes": ["A carrier's mass is the harmonic mean over directions.", "The distance to the next band is the least at one k-point, among the states within 0.1 eV of the edge.", "The remaining notes are on the crystal's structure and ground state.", "In a crystal of molecules, the gap in r²SCAN+rVV10 was typically 35 to 45% narrower than by G₀W₀ in our tests."], "values": {"electron_mass_mₑ": 3.2, "electron_masses_by_direction_mₑ": {"at 21° from the normal to the bc plane": 1.7, "along b": 5.5, "at 5° from [10−1]": 5.8}, "electron_density_of_states_mass_mₑ": 3.1, "effective_density_of_conduction_states_at_300_K_per_cm3": 1.4e+20, "conduction_bottom_at": "Γ", "distance_to_the_next_conduction_band_eV": 0.01, "hole_mass_mₑ": 2.3, "hole_masses_by_direction_mₑ": {"at 13° from the normal to the bc plane": 1.4, "along b": 2.7, "at 13° from c": 4.4}, "hole_density_of_states_mass_mₑ": 2.3, "effective_density_of_valence_states_at_300_K_per_cm3": 8.5e+19, "valence_top_at": "Γ", "distance_to_the_next_valence_band_eV": 0.0}, "structure": {"cell": {"a": 3.744, "b": 7.087, "c": 11.609, "beta": 100.05}, "sites": [["C", "4e", -0.0115, 0.0382, 0.1176], ["C", "4e", 0.1394, 0.1329, 0.9298], ["C", "4e", 0.1276, 0.1705, 0.0475], ["C", "4e", 0.2667, 0.1559, 0.5982], ["H", "4e", -0.02, 0.0695, 0.2082], ["H", "4e", 0.2535, 0.2363, 0.878], ["N", "4e", 0.3838, 0.0165, 0.6409]], "relaxed_in": "r²SCAN+rVV10", "starting_structure": "a measured one from the Crystallography Open Database"}, "ground_state": {"method": "r²SCAN+rVV10", "program": "dft", "energy_above_hull_meV_per_atom": 314, "magnetic_order": "none"}, "notes_on_the_results": {"notes": ["The remaining notes are on the crystal's structure and ground state.", "Its volume ends 8% smaller than in the measured structure from which it began. The calculation leaves out thermal and zero-point expansion."]}, "run_times": {"this_property": ["r²SCAN+rVV10 single point with band energies, 5 runs (28 atoms, 36 k-points): from 5 s (bands at 62 k-points) to 29 s (bands at 320 k-points) on 16 vCPUs, summing to 91 s.", "BoltzTraP2, band interpolation and Boltzmann transport (28 atoms, 6 bands, 427 irreducible k-points): 5 s on 4 vCPUs (Intel Xeon).", "Together these used 25 vCPU-minutes."]}}